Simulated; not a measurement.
{"formula": "Ca3RhCu", "space_group": "Pmmn", "property": "Bader charges", "method": {"name": "r²SCAN, with Bader's analysis of the density", "program": "our DFT code", "known_error": "In our tests on over 100 crystals, our DFT code's and VASP's mean charges of an element differed by 0.01 e in the median, and by about 0.3 e at most, in perchlorates, where our DFT code's match a calculation with all the electrons."}, "notes": ["Sites are numbered by element in the order of the structure's list, and are given only where an element's atoms differ by 0.05 e or more.", "A Bader charge is not an oxidation state: in a salt it's usually smaller, and in an alloy it also counts how the atoms share the space.", "Our own script averages the atoms' charges, and gives any maximum of the density on a bond between two like atoms of a non-metal or metalloid to those atoms.", "Electrons between the atoms, as in an electride, count as an atom's unless the density has a maximum there."], "structure": {"origin_choice": 2, "cell": {"a": 4.247, "b": 9.18, "c": 6.466}, "sites": [["Ca", "2a", 0.25, 0.25, 0.2488], ["Ca", "4e", 0.25, 0.0554, 0.7258], ["Rh", "2b", 0.25, 0.75, 0.4482], ["Cu", "2b", 0.25, 0.75, 0.0688]], "relaxed_in": "r²SCAN", "starting_structure": "a calculated one from the Alexandria database"}, "values": {"mean_charges_e": {"Ca": 1.24, "Rh": -2.24, "Cu": -1.47}, "charges_of_unlike_sites_e": {"Ca1": 1.18, "Ca2": 1.27}, "mean_basin_volumes_Å3": {"Ca": 16.6, "Rh": 39.9, "Cu": 36.4}}, "ground_state": {"method": "r²SCAN", "program": "our DFT code", "energy_above_hull_meV_per_atom": 48, "magnetic_order": "none"}, "run_times": {"this_property": ["Our DFT code, r²SCAN single point with Bader charges (10 atoms, 360 k-points): 37 s on 4 vCPUs (AMD EPYC)."]}}